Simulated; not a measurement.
{"formula": "Ag2PuI6", "space_group": "R3", "property": "magnetic ground state among collinear orders", "method": {"name": "r²SCAN+rVV10", "program": "dft", "known_error": "On compounds of Ce, Yb and the actinides in our tests, it told rightly whether a magnet has a net moment or is an antiferromagnet in 29 of 41, and gave moments to 30 of 43 that have no magnetic order."}, "notes": ["The moments are spins alone, and a site's is that within a sphere whose radius is about 0.4 of its atom's shortest bond.", "A label such as Ag2 counts that element's sites, in the structure's order.", "The values with spin–orbit coupling rest on a further run, with no atom moved and the spins started along c. All the others leave it out. A small change in an actinide's spin doesn't show that the coupling matters little.", "A partly filled 5f shell has several states in r²SCAN, and a calculation can end in one that is up to 0.1 eV per atom above the lowest, with another gap and another ranking of the magnetic orders.", "The moments on plutonium are the spins alone, without the orbital moment, which opposes the spin and is usually as large or larger. The real moments on plutonium, and their order, may be quite different, or they may vanish. With five 5f electrons plutonium's real moment is about 1 μB at most, and with six it is zero, so a larger spin here doesn't mean a larger real moment.", "r²SCAN puts the filled 5f levels of plutonium too high and the empty ones too low, so the real gap may be much wider than r²SCAN's, as it was by 1.5 to 2 eV in our tests of three dioxides.", "The ground state's two gaps alone don't show whether spin–orbit coupling has inverted the bands."], "caution": "Some of these results are doubtful; see the notes after them.", "values": {"magnetic_order": "ferromagnetic", "kind_of_order_is_decided_in_this_method": false, "net_moment_μB_per_formula_unit": 4.0, "magnetisation_T": 0.14, "site_moments_μB": {"Ag2": -0.04, "Pu": 4.43, "I1": -0.08, "I2": -0.08}, "with_spin_orbit": {"sizes_of_spin_moments_μB": {"Pu": 4.18}, "net_spin_moment_μB_per_formula_unit": 3.94}, "without_it_on_the_same_k_points": {"sizes_of_spin_moments_μB": {"Pu": 4.43}, "net_spin_moment_μB_per_formula_unit": 4.0}, "list_of_orders": [{"order": "parallel spins", "energy_meV_per_magnetic_atom": 0}, {"order": "spins opposed in 2/3 of the Pu–Pu pairs at 7.28 Å and 1/3 at 8.20 Å", "energy_meV_per_magnetic_atom": 1.4}, {"order": "spins opposed in 2/3 of the Pu–Pu pairs at 7.28 Å and 2/3 at 8.20 Å", "energy_meV_per_magnetic_atom": 3.2}, {"order": "spins opposed in none of the Pu–Pu pairs at 7.28 Å and all at 8.20 Å", "energy_meV_per_magnetic_atom": 5.8}]}, "structure": {"cell": {"a": 7.278, "c": 21.108}, "sites": [["Ag", "3a", 0, 0, 0], ["Ag", "3a", 0, 0, 0.1635], ["Pu", "3a", 0, 0, 0.333], ["I", "9b", -0.006, 0.6541, 0.0843], ["I", "9b", -0.0021, 0.3368, 0.915]], "relaxed_in": "r²SCAN+rVV10", "starting_structure": "a calculated one from the Alexandria database"}, "ground_state": {"method": "r²SCAN+rVV10", "program": "dft", "energy_above_hull_meV_per_atom": 19}, "notes_on_the_results": {"notes": ["By their coarse meshes of k-points, the list's energies can be several meV off.", "The crystal's relaxation moved far from the starting structure.", "The crystal's strongest bonds, judged by their lengths, formed layers before its relaxation, and now form a three-dimensional network.", "The magnetic order is undecided, since the lowest states are too close to rank with confidence. One of them has opposed spins and no net moment, and the values are for another.", "This is the lowest state found from 14 collinear starts. The list's distances and energies, per Pu, are from rougher runs with fewer k-points, on the structure relaxed from parallel spins. With the full k-points, and relaxed only where that promised a gain, the best other state lies 1.4 meV per Pu higher."]}}